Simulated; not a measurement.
{"formula": "BiInBr6", "space_group": "C2", "property": "spin–orbit splittings at the band edges", "method": {"name": "r²SCAN with spin–orbit coupling", "program": "dft", "known_error": "In our tests on 11 semiconductors with no atom heavier than tellurium, r²SCAN's split-off energies were typically 5% under the measured ones (in Carrier and Wei, arXiv:cond-mat/0403409), while its gaps are usually too narrow, and its spin splittings have had only one test against measurement (Sakano et al., arXiv:1205.3005)."}, "notes": ["The bands, and so the gap, were made self-consistent with spin–orbit coupling, with no atom moved.", "Coordinates of k are in the reciprocal axes of the conventional cell.", "The remaining notes are on the crystal's structure and ground state.", "Without spin–orbit coupling, the gap in r²SCAN+rVV10 of a compound of Pb, Bi or Po can be far wider than the real one, as it is in PbTe and Bi₂Te₃.", "With spin–orbit coupling a gap in r²SCAN+rVV10 is usually too narrow, so it needn't be nearer the real one than the gap without."], "caution": "The crystal's structure or ground state is in some doubt; see the notes after the results.", "structure": {"cell": {"a": 6.952, "b": 12.061, "c": 6.727, "beta": 109.81}, "sites": [["Bi", "2a", 0, 0, 0], ["In", "2a", 0, 0.3324, 0], ["Br", "4c", 0.2338, 0.332, 0.7533], ["Br", "4c", 0.2371, 0.176, 0.2549], ["Br", "4c", 0.2389, 0.4893, 0.2514]], "relaxed_in": "r²SCAN+rVV10", "starting_structure": "a calculated one from the Open Quantum Materials Database"}, "values": {"r²SCAN_gap_without_the_coupling_eV": 2.96, "r²SCAN_gap_with_the_coupling_eV": 2.44, "valence_top_at": "near k = (0.22, 0.17, 0.19)", "conduction_bottom_at": "near k = (0.39, 1, −0.39)", "valence_spin_splitting_meV": 58, "conduction_spin_splitting_meV": 360}, "ground_state": {"method": "r²SCAN+rVV10", "program": "dft", "energy_above_hull_meV_per_atom": 4, "magnetic_order": "none"}, "notes_on_the_results": {"notes": ["Without the coupling, neither edge is a threefold level that lies clear of the other bands, so no split-off energy is given.", "Spins at the valence edge: the band's two branches lie 58 meV apart. The edge is a valley away from the k-points at which time reversal makes them meet, so it has no linear coefficient. Of such points the band comes nearest to the edge at the zone-boundary point k = (0, 0, 0.5), 97 meV lower, near which its branches part by 2αk, with α of 0.21 eV Å along [0 1 0], 0.18 roughly along [1 0 0], and 0.11 at right angles to both.", "Spins at the conduction edge: the band's two branches lie 356 meV apart, with their spins along [1 0 2]. The edge is a valley away from the k-points at which time reversal makes them meet, so it has no linear coefficient. Of such points the band comes nearest to the edge at the zone-boundary point k = (0.5, 0.5, −0.5), 236 meV higher, near which its branches part by 2αk, with α of 1.07 eV Å roughly along [2 −3 −1], 0.20 roughly along [1 1 −3], and 0.13 at right angles to both.", "The remaining notes are on the crystal's structure and ground state.", "Learned potentials relaxed some other structures of this formula and put them higher, and DFT didn't calculate them, so one may still be lower."]}, "run_times": {"this_property": ["r²SCAN single point, 2 runs (8 atoms): 17 s (36 k-points) and 28 s (135 k-points) on 4 vCPUs (Intel Xeon).", "r²SCAN single point with band energies, 3 runs (8 atoms, 36 k-points): from 19 s (bands at 51 k-points) to 28 s (bands at 53 k-points) on 4 vCPUs (Intel Xeon), summing to 70 s.", "r²SCAN+SOC single point with band energies (8 atoms, 36 k-points, with a search for the band edges over many further k-points): 20 s on 16 vCPUs (AMD EPYC).", "Together these used 13 vCPU-minutes."]}}